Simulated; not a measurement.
{"formula": "ScPd12In3", "space_group": "P4/mmm", "property": "relaxed structure and formation energy", "method": {"name": "r²SCAN", "program": "dft", "known_error": "On alloys and other crystals with few anions or none in our tests, it missed measured formation enthalpies by 0.05 eV per atom and volumes by 1.5% on average. Its competing phases and elements may have used any of our builds. Put on one zero, their energies agreed within 0.13 meV per atom in nine of ten, but about one magnetic run in fifty ended in another state."}, "notes": ["A learned potential took the relaxation's first steps, and DFT finished it. No distortion of lower symmetry was looked for, except any that an order of spins or orbitals brings, so the crystal may be unstable against one.", "The hull is built from a list of measured and predicted phases of these elements, in the same method. Most of those were relaxed by a learned potential and then loosely by DFT, which in a few left the potential's cell as it was.", "In our tests the cohesive energies of 22 transition metals missed by 0.4 eV per atom on average, and a compound carries its elements' errors in proportion.", "The states at the Fermi level are averaged over about 0.1 eV.", "A label such as Pd1 counts that element's sites, in the structure's order.", "The formation energy is relative to hcp Sc (ferromagnetic in r²SCAN, unlike the real metal; the moments lower that metal by about 40 meV per Sc atom), fcc Pd (ferromagnetic in r²SCAN, unlike the real metal; the moments lower that metal by about 10 meV per Pd atom) and tetragonal In.", "Our list of phases has no other structure of this formula, so none was compared."], "values": {"formation_energy_eV_per_atom": -0.576, "energy_above_hull_meV_per_atom": 17, "cohesive_energy_eV_per_atom": 4.35, "band_gap_eV": 0.0, "states_at_fermi_level_per_eV_per_atom": 0.7, "unenhanced_sommerfeld_coefficient_mJ_per_K2_per_mol_of_atoms": 1.64, "density_g_per_cm3": 10.87, "volume_Å3_per_atom": 15.92, "magnetic_order": "none", "dimensions_of_bonding": 3, "is_polar": false, "nearest_neighbours_Å": {"Pd–Pd": 2.8, "Sc–Pd": 2.8, "Pd–In": 2.82}, "neighbours": {"Sc": "12 Pd (8 at 2.80 and 4 at 2.82 Å) [cuboctahedron]", "Pd1": "8 Pd at 2.80 Å and 4 Sc at 2.82 Å [cuboctahedron]", "Pd2, Pd3 and Pd5": "4 In at 2.82 to 2.83 Å and 8 Pd at 2.82 to 2.84 Å [cuboctahedron]", "Pd4": "2 Sc at 2.80 Å, 8 Pd (2 at 2.80 and 6 at 2.82 Å) and 2 In at 2.85 Å [cuboctahedron]", "In1 and In2": "12 Pd at 2.82 to 2.85 Å [cuboctahedron]"}, "shortest_distances_of_other_pairs_Å": {"Sc–Sc": 3.99, "In–In": 3.99}, "lowest_mixture_of_other_formulas": [{"formula": "Pd3In", "space_group": "I4/mmm", "share_of_atoms": 0.688, "formation_energy_eV_per_atom": -0.503, "structure_is_from": "the Materials Project"}, {"formula": "Sc4Pd15In", "space_group": "P4/mmm", "share_of_atoms": 0.312, "formation_energy_eV_per_atom": -0.792, "structure_is_by_analogy": true}], "energy_above_that_mixture_meV_per_atom": 17}, "structure": {"cell": {"a": 3.99, "c": 15.996}, "sites": [["Sc", "1a", 0, 0, 0], ["Pd", "1c", 0.5, 0.5, 0], ["Pd", "1d", 0.5, 0.5, 0.5], ["Pd", "2h", 0.5, 0.5, 0.2479], ["Pd", "4i", 0, 0.5, 0.1233], ["Pd", "4i", 0, 0.5, 0.3744], ["In", "1b", 0, 0, 0.5], ["In", "2g", 0, 0, 0.2501]], "relaxed_in": "r²SCAN", "before_relaxation": {"source": "a calculated one from the Alexandria database", "space_group": "P4/mmm", "cell": {"a": 4.025, "c": 16.179}, "sites": [["Sc", "1a", 0, 0, 0], ["Pd", "1c", 0.5, 0.5, 0], ["Pd", "1d", 0.5, 0.5, 0.5], ["Pd", "2h", 0.5, 0.5, 0.2479], ["Pd", "4i", 0, 0.5, 0.1229], ["Pd", "4i", 0, 0.5, 0.3744], ["In", "1b", 0, 0, 0.5], ["In", "2g", 0, 0, 0.2502]]}}, "notes_on_the_results": {"notes": ["The relaxed crystal is itself among the listed phases, one from Alexandria.", "No lower state came from starting with parallel spins."]}, "run_times": {"relaxation_and_ground_state": ["The learned potential PET-MAD, first guess at the structure, which DFT may not use (16 atoms): 13 s on 4 vCPUs (AMD EPYC).", "r²SCAN single point, 2 runs (16 atoms): 16 s (32 k-points, spin-polarised) and 18 s (243 k-points, light settings) on 4 vCPUs (Intel Xeon).", "r²SCAN single point, 3 runs (16 atoms): from 8 s (243 k-points, spin-polarised, light settings) to 28 s (864 k-points) on 16 vCPUs, summing to 52 s.", "r²SCAN relaxation (16 atoms, 196 k-points, 4 steps): 13 s on 16 vCPUs (Intel Xeon).", "r²SCAN single point with band energies (16 atoms, 196 k-points, bands at 111 k-points): 16 s on 16 vCPUs (Intel Xeon).", "Together these used 25 vCPU-minutes."]}}